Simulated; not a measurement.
{"formula": "Sr3CaCu4O8", "space_group": "Pmmm", "property": "altermagnetism and spin splitting", "method": {"name": "r²SCAN+U (U = 3 eV on Cu)", "program": "dft", "known_error": "Its classing of a given order agreed with a second analysis for all 137 antiferromagnets in our tests, so it is as sure as the calculated order and structure."}, "notes": ["These values belong to the calculated collinear order, which may well not be the real one, and another order would have others.", "The remaining notes are on the crystal's structure and ground state.", "In our tests on ten oxides and oxychlorides of divalent Cu, the gap in r²SCAN with a U missed measured ones by 0.4 eV on average, and was from 1.0 too narrow to 0.4 too wide.", "r²SCAN+U can choose the wrong magnetic order, or give one to a crystal that really has none."], "structure": {"cell": {"a": 3.361, "b": 3.92, "c": 15.596}, "sites": [["Sr", "1a", 0, 0, 0], ["Sr", "2q", 0, 0, 0.2528], ["Ca", "1c", 0, 0, 0.5], ["Cu", "2t", 0.5, 0.5, 0.1259], ["Cu", "2t", 0.5, 0.5, 0.3778], ["O", "1f", 0.5, 0.5, 0], ["O", "1h", 0.5, 0.5, 0.5], ["O", "2s", 0.5, 0, 0.1264], ["O", "2s", 0.5, 0, 0.3818], ["O", "2t", 0.5, 0.5, 0.2521]], "relaxed_in": "r²SCAN+U (U = 3 eV on Cu)", "starting_structure": "a calculated one from the Materials Project"}, "values": {"is_altermagnet": false, "largest_spin_moment_within_a_sphere_μB": 0.56}, "ground_state": {"method": "r²SCAN+U", "program": "dft", "energy_above_hull_meV_per_atom": 25, "magnetic_order": "antiferromagnetic"}, "notes_on_the_results": {"notes": ["In the calculated order, spins are opposed in all of the Cu1–Cu1 pairs at 3.36 Å and in all of the Cu2–Cu2 pairs at 3.36 Å. An element's sites are numbered as they come in the structure. The real crystal's pattern can be another.", "It isn't an altermagnet, since a translation takes one spin's atoms to the other's, which makes the two spins' bands the same at every k-point. None of the orders that were searched is one."]}}